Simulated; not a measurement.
{"formula": "MgIn2Bi2", "space_group": "Cm", "property": "orbital make-up of the electronic states", "method": {"name": "r²SCAN+rVV10, with Löwdin's projections of the states", "program": "our DFT code", "known_error": "In our tests on 61 crystals, our DFT code and VASP agreed within 0.05 eV on a centre and 1 point on a share nine times in ten, but another choice of orbitals often changes a share by 10 to 60% of itself, and typically moves a centre by 0.1 eV, or by 0.3 for an early metal's d and 0.7 for a metal's p."}, "notes": ["Our DFT code projects the states on free atoms' orbitals, made orthogonal by Löwdin's method, and our own script averages over energy, so counts and shares are approximate.", "A shell's centre is the mean energy of the middle 80% of its filled states, over all its element's atoms, and its marks are the means around their 10% and 90% points. Its count includes its share of the bonds, so a formally empty shell has one too.", "Energies are from the Fermi level, and states are counted down to −17 eV. A shell may have gaps between its marks, so its centre is a mean and needn't be a level. Weight in a distant band can pull a mark far out, and the centre too.", "Densities of states are of both spins, and are converged to about 5%, except beside narrow peaks and in dips. Those at the Fermi level are averaged over about 0.1 eV, so beside a steep edge they take in its tail.", "The rest of the states lies in shells that aren't named, such as most elements' outer s, or in no orbital, as between the atoms. Most metals' empty p shells aren't projected on, so their neighbours' counts and shares take in part of that weight.", "These states are calculated without spin–orbit coupling, which would split Bi 6p and In 5p."], "caution": "The crystal's structure or ground state is in some doubt; see the notes after the results.", "structure": {"cell": {"a": 8.807, "b": 4.669, "c": 8.296, "beta": 117.19}, "sites": [["Mg", "2a", 0, 0, 0], ["In", "2a", 0.0601, 0, 0.4376], ["In", "2a", 0.4781, 0, 0.6401], ["Bi", "2a", 0.2625, 0, 0.8664], ["Bi", "2a", 0.6736, 0, 0.2781]], "relaxed_in": "r²SCAN+rVV10", "starting_structure": "a calculated one from the Alexandria database"}, "values": {"filled_shells": {"In 5s": {"electrons_per_atom": 1.4, "centre_eV": -4.95, "lower_mark_eV": -8.0, "upper_mark_eV": -1.0}, "In 5p": {"electrons_per_atom": 1.7, "centre_eV": null, "lower_mark_eV": null, "upper_mark_eV": -1.2}, "Bi 6s": {"electrons_per_atom": 1.8, "centre_eV": -11.0, "lower_mark_eV": -11.9, "upper_mark_eV": -6.3}, "Bi 6p": {"electrons_per_atom": 3.7, "centre_eV": -2.64, "lower_mark_eV": -5.7, "upper_mark_eV": -0.8}}, "states_at_the_fermi_level_per_eV_per_atom": 0.24, "mean_states_per_eV_per_atom_in_ranges_from_the_fermi_level": {"−1.5 to 0 eV": 0.4, "−0.3 to 0 eV": 0.2, "0 to 0.3 eV": 0.31, "0 to 1.5 eV": 0.46}, "shares_at_the_fermi_level_percent": {"Bi 6p": 46, "In 5s": 20, "In 5p": 19, "Bi 6s": 4, "the rest": 11}, "states_at_the_fermi_level_per_eV_per_atom_of_its_element": {"In 5s": 0.12, "In 5p": 0.11, "Bi 6s": 0.023, "Bi 6p": 0.28}}, "ground_state": {"method": "r²SCAN+rVV10", "program": "our DFT code", "energy_above_hull_meV_per_atom": 86, "magnetic_order": "none"}, "notes_on_the_results": {"notes": ["Part of In 5p lies far down, among the s bands, which pull its lower mark down to −11.1 eV, and can pull its centre too, which comes out at −4.06 eV, so neither is given as a value.", "Within 1.5 eV of the Fermi level the density of states, per eV and atom and averaged over about 0.1 eV, is highest (0.71) at the upper end of that range. Within 1.5 eV of the Fermi level it is lowest (0.19) at −0.15 eV.", "The remaining notes are on the crystal's structure and ground state.", "The crystal's relaxation moved far from the starting structure."]}, "run_times": {"this_property": ["Our DFT code, r²SCAN+rVV10 single point with density of states (5 atoms, 9×9×9 k-mesh, 17×17×17 k-mesh for the density of states): 73 s on 16 vCPUs (AMD EPYC)."]}}